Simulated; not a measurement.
{"formula": "SnO2", "space_group": "P4_2/mnm", "property": "sound speeds, the Debye temperature, and rough estimates of the thermal conductivity", "method": {"name": "Christoffel's equation for sound, starting from the crystal as relaxed in LDA", "program": "dft", "run_in": "LDA", "by_quantity": ["Debye temperature, longitudinal speed of sound, transverse speed of sound: LDA, from the elastic constants"], "in_general": "The elastic constants, from strained cells in the ground state's own method, give the speeds and the Debye temperature. Cahill's model gives the conductivity of a glass, and Slack's formula a rough one for the crystal, with no scattering calculated and the anharmonicity guessed from Poisson's ratio. In our test on 51 measured crystals, with r²SCAN's elastic constants, Slack's was typically off by a factor of 2.6, either way. The ground state's own program gives the stresses. Our own scripts fit the elastic constants to them, and apply the published formulas."}, "structure": {"cell": {"a": 4.723, "c": 3.19}, "sites": [["Sn", "2a", 0, 0, 0], ["O", "4f", 0.3061, 0.3061, 0]], "relaxed_in": "LDA", "starting_structure": "a measured one from the Crystallography Open Database"}, "values": {"longitudinal_sound_speed_of_a_polycrystal_in_km/s": 6.87, "shear_sound_speed_of_a_polycrystal_in_km/s": 3.63, "Debye_mean_of_the_sound_speeds_in_km/s": 3.95, "highest_sound_speed_in_any_direction_in_km/s": 7.82, "lowest_sound_speed_in_any_direction_in_km/s": 2.22, "acoustic_impedance_of_a_polycrystal_in_MRayl": 48.3, "Debye_temperature_from_the_elastic_constants_in_K": 515, "least_lattice_thermal_conductivity_at_300_K_by_Cahill's_model_in_W/(m_K)": 1.23, "lattice_thermal_conductivity_at_300_K_by_Slack's_formula_in_W/(m_K)": 15.0}, "notes_on_the_results": {"notes": ["Sound, from the elastic constants by the DFT code's LDA: in a polycrystal 6.87 km/s lengthwise and 3.63 in shear, from a bulk modulus of 208 GPa, a shear modulus of 92.8 GPa and a density of 7.03 g/cm³. Its acoustic impedance is 48.3 MRayl.", "The three waves' speeds in km/s are 5.94, 5.39 and 3.66 along a; 7.82, 3.66 and 3.66 along c. Over all directions they range from 2.22 to 7.82.", "Debye temperature: 515 K, from a mean speed of 3.95 km/s, which is over the single crystal's directions and weights the slowest waves most.", "Cahill's model gives 1.23 W/(m K) at 300 K for the conductivity that its lattice would have as a glass, which is roughly the least that it could have.", "Slack's formula gives 15 W/(m K) at 300 K, for 6 atoms in the primitive cell and a Grüneisen parameter of 1.81, which is only guessed from Poisson's ratio, 0.31. No scattering of phonons was calculated."]}, "run_times": {"this_calculation": ["LDA relaxation in a fixed cell for the elastic constants, 4 runs (6 atoms, 250 k-points): from 4 s (3 steps) to 10 s (4 steps) on 4 vCPUs (Intel Xeon), summing to 28 s."]}}